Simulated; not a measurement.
{"formula": "LaCu2Sb2O4S2", "space_group": "I4/mmm", "property": "relaxed structure and formation energy", "method": {"name": "r²SCAN+rVV10", "program": "dft", "known_error": "On layered crystals in our tests, it missed measured formation enthalpies by 0.08 eV per atom and volumes by 1.9% on average. Its competing phases and elements may have used any of our builds. Put on one zero, their energies agreed within 0.13 meV per atom in nine of ten, but about one magnetic run in fifty ended in another state."}, "notes": ["A learned potential took the relaxation's first steps, and DFT finished it. No distortion of lower symmetry was looked for, except any that an order of spins or orbitals brings, so the crystal may be unstable against one.", "The values with spin–orbit coupling rest on a further run, with no atom moved. All the others leave it out.", "The hull is built from a list of measured and predicted phases of these elements, in the same method. Most of those were relaxed by a learned potential and then loosely by DFT, which in a few left the potential's cell as it was.", "In our tests the cohesive energies of 22 transition metals missed by 0.4 eV per atom on average, and a compound carries its elements' errors in proportion.", "The states at the Fermi level are averaged over about 0.1 eV.", "Our list of phases has no other structure of this formula, so none was compared."], "structure": {"cell": {"a": 3.814, "c": 23.829}, "sites": [["La", "2a", 0, 0, 0], ["Cu", "4d", 0, 0.5, 0.25], ["Sb", "4e", 0, 0, 0.3916], ["O", "8g", 0, 0.5, 0.0656], ["S", "4e", 0, 0, 0.1933]], "relaxed_in": "r²SCAN+rVV10", "before_relaxation": {"source": "a calculated one from the Alexandria database", "space_group": "I4/mmm", "cell": {"a": 3.859, "c": 24.12}, "sites": [["La", "2a", 0, 0, 0], ["Cu", "4d", 0, 0.5, 0.25], ["Sb", "4e", 0, 0, 0.3926], ["O", "8g", 0, 0.5, 0.0647], ["S", "4e", 0, 0, 0.1937]]}}, "values": {"formation_energy_eV_per_atom": -1.518, "energy_above_hull_meV_per_atom": 68, "cohesive_energy_eV_per_atom": 4.76, "band_gap_eV": 0.0, "states_at_fermi_level_per_eV_per_atom": 0.26, "unenhanced_sommerfeld_coefficient_mJ_per_K2_per_mol_of_atoms": 0.62, "density_g_per_cm3": 6.11, "volume_Å3_per_atom": 15.75, "magnetic_order": "none", "formation_energy_with_spin_orbit_eV_per_atom": -1.511, "band_gap_with_spin_orbit_eV": 0.0, "states_at_fermi_level_with_spin_orbit_per_eV_per_atom": 0.27, "dimensions_of_bonding": 2, "is_polar": false, "nearest_neighbours_Å": {"Sb–O": 2.16, "Cu–S": 2.34, "La–O": 2.47}, "neighbours": {"La": "8 O at 2.47 Å [LaO₈ cube]", "Cu": "4 S at 2.34 Å and 4 Cu at 2.70 Å [CuS₄ tetrahedron]", "Sb": "4 O at 2.16 Å [SbO₄, all to one side, with angles of 77 and 124°]", "O": "2 Sb at 2.16 Å (124° apart) and 2 La at 2.47 Å", "S": "4 Cu at 2.34 Å"}, "shortest_distances_of_other_pairs_Å": {"La–Sb": 3.73, "La–La": 3.81, "Sb–Sb": 3.81, "Cu–Sb": 3.88}, "lowest_mixture_of_other_formulas": [{"formula": "La3Sb5O12", "space_group": "I-43m", "share_of_atoms": 0.558, "formation_energy_eV_per_atom": -2.41, "structure_is_from": "the Materials Project"}, {"formula": "Cu9Sb4S12", "space_group": "R3", "share_of_atoms": 0.239, "formation_energy_eV_per_atom": -0.347, "structure_is_by_analogy": true}, {"formula": "Cu3S2", "space_group": "P-42_1m", "share_of_atoms": 0.16, "formation_energy_eV_per_atom": -0.267, "structure_is_by_analogy": true}, {"formula": "La2O2(SO4)", "space_group": "C2/c", "share_of_atoms": 0.029, "formation_energy_eV_per_atom": -3.018, "structure_is_from": "the Materials Project"}, {"formula": "LaSb5O12", "space_group": "R-3m", "share_of_atoms": 0.014, "formation_energy_eV_per_atom": -1.94, "structure_is_from": "the Materials Project"}], "energy_above_that_mixture_meV_per_atom": 68}, "notes_on_the_results": {"notes": ["Through its 8 O, La shares edges with 4 La and 8 Sb. Through its 4 S, Cu shares edges with 4 Cu, and corners with 4 Cu (Cu–S–Cu 109°). Through its 4 O, Sb shares edges with 4 La, and corners with 4 Sb (Sb–O–Sb 124°).", "The strongest bonds, judged by their lengths, form layers, and the shortest contact between those is Sb–S at 3.37 Å.", "The formation energy is relative to double hcp La, fcc Cu, rhombohedral Sb, O₂ molecules and orthorhombic S₈.", "No lower state came from starting with parallel or opposed spins."]}, "run_times": {"relaxation_and_ground_state": ["The learned potential PET-MAD, first guess at the structure, which DFT may not use (11 atoms): 12 s on 4 vCPUs (Intel Xeon).", "r²SCAN+rVV10 single point, 7 runs (11 atoms): from 7 s (256 k-points, light settings) to 34 s (256 k-points, spin-polarised, light settings) on 4 vCPUs, summing to 2.1 min.", "r²SCAN+rVV10 single point, 3 runs (22 atoms, spin-polarised, light settings): from 11 s (128 k-points) to 16 s (196 k-points) on 16 vCPUs (AMD EPYC), summing to 39 s.", "r²SCAN+rVV10 relaxation, 2 runs (11 atoms): 11 s (200 k-points, 7 steps) and 12 s (675 k-points, 5 steps) on 16 vCPUs (AMD EPYC).", "r²SCAN+rVV10 single point with band energies (11 atoms, 256 k-points, bands at 119 k-points): 10 s on 16 vCPUs (AMD EPYC).", "r²SCAN+rVV10 single point with density of states (11 atoms, 144 k-points, 1,152-point k-mesh for the density of states): 11 s on 16 vCPUs (AMD EPYC).", "r²SCAN+rVV10+SOC single point with density of states (11 atoms, 144 k-points, 1,152-point k-mesh for the density of states): 20 s on 16 vCPUs (AMD EPYC).", "Together these used 37 vCPU-minutes."]}}